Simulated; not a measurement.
{"formula": "Ge5Si11", "space_group": "P1", "property": "refractive index and optical absorption", "method": {"name": "r²SCAN by independent particles, moved to HSE06's gap, without excitons, local fields, phonons or spin–orbit coupling", "program": "dft", "known_error": "In our tests on 54 crystals with direct gaps over 1.2 eV, it missed the refractive index measured below the gap by 3% on average, while Abbe numbers were about a quarter too high, and absorption near the edge was often only half the measured."}, "notes": ["The onsets share the error of HSE06's gap. In our tests on 150 semiconductors to which it gave 1 to 4 eV, HSE06 missed the measured gap by 0.3 eV on average, and was up to about 1 eV too narrow in ionic ones.", "Coordinates of k are in the reciprocal axes of the conventional cell."], "caution": "Some of these results are doubtful; see the notes after them.", "values": {"refractive_index_at_long_wavelengths": 3.44, "electronic_permittivity": 11.8, "refractive_index_at_589_nm": 3.97, "refractive_index_at_589_nm_by_polarisation": {"at 37° from a": 3.96, "at 19° from b": 3.97, "nearly perpendicular to the ab plane": 3.98}, "birefringence_at_long_wavelengths": 0.007, "birefringence_at_589_nm": 0.015, "abbe_number": null, "onset_of_direct_absorption_at_1_per_μm_eV": 2.42, "onset_above_band_gap_eV": 1.35, "onset_of_direct_absorption_at_10_per_μm_eV": 2.92, "direct_absorption_at_589_nm_per_μm": 0.4, "efficiency_of_an_ideal_solar_cell_0.5_μm_thick_by_direct_absorption_percent": 7.4}, "structure": {"cell": {"a": 6.746, "b": 10.303, "c": 10.304, "alpha": 81.78, "beta": 83.73, "gamma": 70.9}, "sites": [["Ge", "1a", 0, 0, 0], ["Ge", "1a", 0.0012, 0.2508, 0.2502], ["Ge", "1a", 0.0026, 0.8747, 0.3741], ["Ge", "1a", 0.3693, 0.6746, 0.7389], ["Ge", "1a", 0.3714, 0.4253, 0.4812], ["Ge", "1a", 0.3719, 0.0438, 0.6136], ["Ge", "1a", 0.4946, 0.4347, 0.6924], ["Ge", "1a", 0.5025, 0.1852, 0.4356], ["Ge", "1a", 0.8723, 0.7317, 0.5513], ["Ge", "1a", 0.8784, 0.3564, 0.674], ["Si", "1a", 0.0007, 0.6251, 0.1264], ["Si", "1a", 0.0001, 0.375, 0.8794], ["Si", "1a", 0.3711, 0.2931, 0.8656], ["Si", "1a", 0.3738, 0.547, 0.1103], ["Si", "1a", 0.3793, 0.17, 0.2312], ["Si", "1a", 0.3799, 0.7965, 0.3584], ["Si", "1a", 0.379, 0.9192, 0.9876], ["Si", "1a", 0.4967, 0.8105, 0.562], ["Si", "1a", 0.4994, 0.3132, 0.0637], ["Si", "1a", 0.4984, 0.0608, 0.8182], ["Si", "1a", 0.5018, 0.9369, 0.188], ["Si", "1a", 0.502, 0.5654, 0.3093], ["Si", "1a", 0.5016, 0.6868, 0.9424], ["Si", "1a", 0.8707, 0.2367, 0.0467], ["Si", "1a", 0.8692, 0.9836, 0.7971], ["Si", "1a", 0.8729, 0.8577, 0.1716], ["Si", "1a", 0.8732, 0.4874, 0.2966], ["Si", "1a", 0.874, 0.608, 0.9261], ["Si", "1a", 0.878, 0.1089, 0.4239], ["Si", "1a", 0.9922, 0.7503, 0.7564], ["Si", "1a", 0.9958, 0.4991, 0.4983], ["Si", "1a", 0.9956, 0.1209, 0.6269]], "relaxed_in": "r²SCAN", "starting_structure": "a calculated one from the Open Quantum Materials Database"}, "ground_state": {"method": "r²SCAN", "program": "dft", "energy_above_hull_meV_per_atom": 7, "magnetic_order": "none"}, "notes_on_the_results": {"notes": ["Every transition is moved up by 0.34 eV, which makes the least direct gap 1.41 eV, as in HSE06. The band gap in HSE06 is 1.08 eV, and without phonons nothing is absorbed between the two.", "The transition across r²SCAN's least direct gap, at a point near k = (0.35, 0.2, −0.2), is forbidden or nearly so: its Kane energy 2|p|²/m is under 0.01 eV. The first transition at that point whose mean Kane energy is 1 eV or more lies 1.78 eV higher.", "Direct absorption that is under 1 per μm, but can still matter in a thick piece, begins at the least direct gap of 1.41 eV.", "Some polarisation reaches 1 per μm at 2.38 eV, and at 2.50 eV all of them do, a spread of 0.12 eV. The first polarisation lies at 8° from c and the last nearly perpendicular to the bc plane, 85° apart.", "Up to 8 eV, the mean ε₂, smoothed, has a peak of 41 at 4.4 eV.", "Light of 589 nm lies above the direct gap, so the index there is the real part of a complex one, which we haven't tested and which can change fast with the wavelength. The mean index rises by 0.5652 from 656 to 486 nm, for an Abbe number of 5.3, which doesn't count, since the crystal absorbs at or near those wavelengths.", "Sunlight (AM1.5G) offers 44.7 mA/cm² above the band gap of 1.08 eV, of which a film 500 nm thick on a mirror, with no reflection at its front, absorbs 10.7 by direct transitions. With only the radiative loss of a perfect absorber with that gap, a film's efficiency would be 7.4%. With so indirect a gap a real film also absorbs with a phonon's help, as silicon does, and could be far more efficient.", "The remaining notes are on the crystal's structure and ground state.", "At its size, the gap in r²SCAN is typically 20 to 40% too narrow, by our tests, and can be under half the real one."]}, "run_times": {"this_property": ["HSE06 single point with band energies (32 atoms, 16 k-points, bands at 7 k-points): 60 s on 32 vCPUs (AMD EPYC).", "r²SCAN single point with independent-particle optics, 2 runs (32 atoms, 60 k-points): 39 s (1 k-point for the optics, 45 empty bands) and 34 min (127 empty bands) on 16 vCPUs (AMD EPYC).", "Together these used 9.7 vCPU-hours."]}}